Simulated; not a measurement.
{"formula": "VPt12Ga3", "space_group": "P4/mmm", "property": "magnetic moments under pressure", "method": {"name": "r²SCAN, from cells of slightly less and more volume with the shape and atoms relaxed, at 0 K", "program": "dft", "known_error": "In our tests of r²SCAN on three strongly magnetic metals, the net moment's fall with pressure was within 12% of the measured one in two of them, but three times too small in YFe₂, and in 29 crystals whose d ln m/d ln V was 1 or more, another meta-GGA found no magnetic order in half, and typically differed by a factor of two in the rest."}, "notes": ["The values leave out spin–orbit coupling.", "The remaining notes are on the crystal's structure and ground state.", "r²SCAN can give a metal moments that are too large, or that the real one lacks, and can choose the wrong order."], "caution": "The crystal's structure or ground state is in some doubt; see the notes after the results.", "values": {"log_moment_slope_with_log_volume": 2.17, "hydrostatic_bulk_modulus_GPa": 242}, "structure": {"cell": {"a": 3.906, "c": 15.613}, "sites": [["V", "1a", 0, 0, 0], ["Pt", "1c", 0.5, 0.5, 0], ["Pt", "1d", 0.5, 0.5, 0.5], ["Pt", "2h", 0.5, 0.5, 0.2481], ["Pt", "4i", 0, 0.5, 0.122], ["Pt", "4i", 0, 0.5, 0.3746], ["Ga", "1b", 0, 0, 0.5], ["Ga", "2g", 0, 0, 0.2536]], "relaxed_in": "r²SCAN", "starting_structure": "a calculated one from the Alexandria database"}, "ground_state": {"method": "r²SCAN", "program": "dft", "energy_above_hull_meV_per_atom": 4, "magnetic_order": "antiferromagnetic", "kind_of_order_is_decided_in_this_method": false}, "notes_on_the_results": {"notes": ["With 2% less and more volume (steps of 0.02 in ln V), and the shape and atoms relaxed, in the same magnetic order, the pressure changes by +5.10 and −4.58 GPa, which is a bulk modulus of 242 GPa. Each 1% of volume changes a by 0.34% and c by 0.33%.", "The integral of the spin density's size, which is 0.12 μB per atom, changes by −4.17% when squeezed and by +4.53% when stretched, so d ln m/d ln V is 2.17.", "The remaining notes are on the crystal's structure and ground state.", "The magnetic order is undecided, since the lowest states are too close to rank with confidence."]}, "run_times": {"this_property": ["r²SCAN relaxation in a fixed cell, 5 runs (32 atoms, 196 k-points, spin-polarised): from 82 s (1 step) to 3.9 min (4 steps) on 16 vCPUs (Intel Xeon), summing to 12 min."]}}